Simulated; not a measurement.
{"formula": "BaPt3Ge2", "space_group": "C2/m", "property": "orbital make-up of the electronic states", "method": {"name": "r²SCAN, with Löwdin's projections of the states", "program": "our DFT code", "known_error": "In our tests on 61 crystals, our DFT code and VASP agreed within 0.05 eV on a centre and 1 point on a share nine times in ten, but another choice of orbitals often changes a share by 10 to 60% of itself, and typically moves a centre by 0.1 eV, or by 0.3 for an early metal's d and 0.7 for a metal's p."}, "notes": ["Our DFT code projects the states on free atoms' orbitals, made orthogonal by Löwdin's method, and our own script averages over energy, so counts and shares are approximate.", "A shell's centre is the mean energy of the middle 80% of its filled states, over all its element's atoms, and its marks are the means around their 10% and 90% points. Its count includes its share of the bonds, so a formally empty shell has one too.", "Energies are from the Fermi level, and states are counted down to −12 eV, or −17 for Ba 5p, Ge 4s and Ge 4p. A shell may have gaps between its marks, so its centre is a mean and needn't be a level. Weight in a distant band can pull a mark far out, and the centre too.", "Densities of states are of both spins, and are converged to about 5%, except beside narrow peaks and in dips. Those at the Fermi level are averaged over about 0.1 eV, so beside a steep edge they take in its tail.", "The rest of the states lies in shells that aren't named, such as most elements' outer s, or in no orbital, as between the atoms. Most metals' empty p shells aren't projected on, so their neighbours' counts and shares take in part of that weight.", "The empty d shell of Ba is projected on for the shares, and not for the counts.", "The d shell of Ba is wide enough to take in part of the neighbours' states, so its weight at the Fermi level can be too high.", "These states are calculated without spin–orbit coupling, which would split Ba 5p and Pt 5d."], "structure": {"cell": {"a": 16.974, "b": 4.162, "c": 10.345, "beta": 106.02}, "sites": [["Ba", "2a", 0, 0, 0], ["Ba", "4i", 0.1552, 0, 0.7025], ["Pt", "2d", 0, 0.5, 0.5], ["Pt", "4i", 0.048, 0, 0.3384], ["Pt", "4i", 0.2208, 0, 0.3963], ["Pt", "4i", 0.3291, 0, 0.0413], ["Pt", "4i", 0.3664, 0, 0.7905], ["Ge", "4i", 0.2009, 0, 0.1264], ["Ge", "4i", 0.36, 0, 0.5486], ["Ge", "4i", 0.474, 0, 0.2346]], "relaxed_in": "r²SCAN", "starting_structure": "a calculated one from the Alexandria database"}, "values": {"filled_shells": {"Ba 5p": {"electrons_per_atom": 5.9, "centre_eV": -13.07, "lower_mark_eV": -13.4, "upper_mark_eV": -10.7}, "Pt 5d": {"electrons_per_atom": 9.1, "centre_eV": -3.41, "lower_mark_eV": -5.5, "upper_mark_eV": -1.7}, "Ge 4s": {"electrons_per_atom": 1.6, "centre_eV": -8.95, "lower_mark_eV": -11.5, "upper_mark_eV": -2.5}, "Ge 4p": {"electrons_per_atom": 3.0, "centre_eV": -3.82, "lower_mark_eV": -7.5, "upper_mark_eV": -0.7}}, "states_at_the_fermi_level_per_eV_per_atom": 0.4, "mean_states_per_eV_per_atom_in_ranges_from_the_fermi_level": {"−1.5 to 0 eV": 0.47, "−0.3 to 0 eV": 0.35, "0 to 0.3 eV": 0.36, "0 to 1.5 eV": 0.39}, "shares_at_the_fermi_level_percent": {"Pt 5d": 42, "Ge 4p": 32, "Ba 5d": 13, "Ge 4s": 3, "the rest": 9}, "states_at_the_fermi_level_per_eV_per_atom_of_its_element": {"Ba 5d": 0.3, "Pt 5d": 0.34, "Ge 4s": 0.04, "Ge 4p": 0.38}}, "ground_state": {"method": "r²SCAN", "program": "our DFT code", "energy_above_hull_meV_per_atom": 69, "magnetic_order": "none"}, "notes_on_the_results": {"notes": ["Within 1.5 eV of the Fermi level the density of states, per eV and atom and averaged over about 0.1 eV, is highest (0.75) at the lower end of that range. Within 1.5 eV of the Fermi level it is lowest (0.29) at +1.30 eV."]}, "run_times": {"this_property": ["Our DFT code, r²SCAN single point with density of states, 2 runs (18 atoms, 324 k-points, 1,792-point k-mesh for the density of states): 4.1 to 6.2 min each on 16 vCPUs (Intel Xeon).", "Of these, the runs added for the analysis of the shells (methods run: r²SCAN) used 66 vCPU-minutes.", "Of these, the runs added for the analysis of the Fermi level (methods run: r²SCAN) used 1.7 vCPU-hours.", "A calculation may also rest on runs that weren't added for it."]}}